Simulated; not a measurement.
{"material": "amorphous SiO₂/largely crystalline HfO₂ with an oxide layer of 50% B and 50% Mo", "family": "dipole layers between amorphous silica and largely crystalline hafnia", "design": {"dopant": "Mo", "codopant": "B", "share": 50}, "added_cations_1e14_per_cm2": {"B": 3.63, "Mo": 3.63}, "method": "Learned potentials made this structure. NEP89 quenched the two films, and PET-MAD relaxed them, and then, with every mass set to 25 u, melted the middle of the stack at 5000 K, held it at 3200 K for 4.5 ps, cooled it to 1400 K in 9 ps and then to 100 K, and relaxed it. r²SCAN at 500 eV (PAW, Γ point, dipole correction) then relaxed it for up to 12 steps, towards 0.12 eV/Å. Atoms tagged 0 stayed where the potentials put them, and those tagged 2 moved as one body. The undoped stacks' and crystalline oxides' values were calculated beforehand in the DFT code, with the same PAW files. A threshold shift is the vacuum step of a blank, which is the same stack with a layer of HfO₂, less this stack's.", "check_against_measurements": "This method missed its check: for six elements, differences between mean shifts were 0.32 V off, where 0.25 was allowed and predicting no change gives 0.44. That supports a large change's direction, and not its size. The other quantities are unchecked. No measured shift was compared for B. No measured shift was compared for Mo.", "limits": "There is no silicon channel, gate metal or fixed charge, and the layer was put at the interface by hand. The potentials have no explicit long-range electrostatics. PET-MAD's energies favour large dipoles more than r²SCAN's do, so it probably exaggerates differences between layers. The slab's free faces can set its gap. The melt's height is fixed by an assumed volume for each oxide, which the added thickness mostly repeats.", "note": "This is one small glass. Its step scatters from glass to glass by 0.6 to 1.2 V, depending on the layer, so only the mean of many is a prediction. A state's shares are as the DFT code divides it among the atoms, and another division would give other shares.", "zero_of_the_shifts": "The blank only adds HfO₂ to HfO₂, which should shift nothing, yet its vacuum step lies 0.26 ± 0.05 V from that of the stack with no layer, for an unknown cause. So the zero of these shifts is unsure by about that much, and those from the blank were mostly more negative than the measured ones. This layer's mean shift is negative from the blank and positive from the stack with no layer, so the calculation doesn't show which way it moves a threshold.", "threshold_shift_of_all_cells_V": {"mean": -0.224, "standard_error": 0.072, "cells": 122, "mean_from_the_stack_with_no_layer": 0.048}, "r2SCAN": {"vacuum_step_hafnia_less_silica_eV": -2.645, "slab_gap_eV": 2.875, "highest_filled_state_shares": {"O": 0.95, "Si": 0.03, "Hf": 0.0, "Mo": 0.0, "B": 0.01}, "lowest_empty_state_shares": {"O": 0.37, "Si": 0.0, "Hf": 0.04, "Mo": 0.58, "B": 0.01}, "threshold_shift_V": 0.717, "largest_force_left_eV_per_angstrom": 0.119, "dopants": {"B": {"effective_coordination_number": 2.95, "oxygen_bond_angstrom": 1.372, "share_of_its_oxygens_on_Si": 0.25, "share_of_its_oxygens_on_Hf": 0.67}, "Mo": {"effective_coordination_number": 3.64, "oxygen_bond_angstrom": 1.772, "share_of_its_oxygens_on_Si": 0.06, "share_of_its_oxygens_on_Hf": 0.53}}, "Si_O_Si_bridges": 46, "oxygens_on_one_Si": 4, "O_O_bonds": 0}, "structure_from_the_learned_potentials": {"cell_angstrom": [10.5, 10.5, 30.0], "elements": "O O O O Si O O Si Si Si O O Si O O O O Si Si O O O O O Si Si O Si O O O O O Si Si Si O Si Si Si Si O O O O O O Si O O O O O O O O O O Si Si Si O O Si O O Si O O O Si O O O O O Hf O O Hf O O O O Hf O O O O O O O Hf O Hf O Hf O O Hf O O Hf Hf Hf Hf O Hf Hf O O Hf O O Hf O O O O O O Hf Hf O Hf O O O O O Hf Hf Hf O O Hf O Hf O O Hf O O O O Mo O B Mo O O O O Mo B O O B O B O O O O O Mo O O O O", "tags": "10110100000110001001000101100101011111111000110110010101111011101001000121111222212212211111221112221112111221121212212121112112121222221221122211111111111111111111111111", "positions_angstrom": [[1.972, 6.884, 10.595], [8.428, 9.501, 7.555], [1.295, 2.308, 9.695], [0.964, 6.048, 12.878], [6.46, 1.243, 6.078], [7.541, 7.084, 12.248], [7.334, 5.438, 5.795], [0.918, 10.482, 6.593], [5.293, 10.36, 8.323], [8.407, 6.592, 6.254], [3.147, 2.494, 6.161], [9.652, 4.115, 12.938], [6.787, 8.107, 11.228], [2.041, 4.934, 6.132], [6.105, 4.55, 8.045], [6.341, 0.931, 7.671], [5.145, 10.415, 9.898], [0.314, 2.493, 8.405], [7.405, 8.448, 8.25], [1.753, 9.65, 10.218], [0.814, 1.424, 7.315], [8.409, 8.034, 5.423], [5.873, 8.886, 7.862], [4.386, 5.178, 10.226], [0.693, 5.272, 6.999], [5.185, 10.388, 11.518], [8.207, 2.791, 14.756], [3.574, 0.929, 6.207], [9.287, 2.164, 8.798], [5.579, 2.964, 9.991], [3.861, 0.274, 7.682], [3.779, 9.826, 12.016], [2.281, 0.068, 5.694], [0.43, 9.328, 9.34], [2.019, 7.08, 12.211], [0.329, 4.774, 12.097], [5.772, 5.488, 12.454], [0.667, 6.502, 9.735], [9.063, 1.251, 10.125], [8.17, 3.788, 13.465], [2.198, 9.896, 11.759], [7.872, 6.982, 7.746], [10.147, 10.115, 5.644], [5.003, 0.852, 5.408], [6.419, 9.47, 12.016], [10.3, 7.863, 9.635], [0.218, 3.897, 7.664], [6.457, 2.297, 11.19], [1.716, 0.914, 12.078], [9.927, 5.966, 6.228], [1.153, 6.205, 8.227], [5.371, 7.461, 10.769], [7.592, 0.254, 5.418], [1.647, 8.614, 12.619], [3.555, 4.084, 8.172], [7.509, 1.265, 10.484], [5.422, 1.394, 12.046], [7.293, 3.21, 12.213], [0.994, 2.138, 11.303], [6.264, 4.364, 6.413], [4.697, 6.163, 11.457], [9.75, 10.331, 9.799], [10.416, 5.307, 10.574], [4.898, 4.13, 9.086], [9.888, 1.873, 11.382], [6.743, 2.852, 5.964], [3.355, 4.049, 6.546], [1.404, 3.556, 11.954], [0.94, 9.397, 7.796], [4.732, 4.597, 5.858], [8.635, 9.6, 5.946], [7.572, 8.454, 9.861], [4.54, 9.586, 22.776], [3.15, 0.889, 20.776], [1.299, 3.925, 16.43], [5.122, 5.632, 19.956], [9.743, 4.388, 19.358], [7.309, 0.84, 24.536], [2.011, 9.585, 22.57], [0.769, 2.587, 24.158], [7.309, 7.842, 24.548], [8.475, 0.804, 20.864], [7.309, 4.335, 24.542], [4.866, 4.341, 24.584], [4.717, 1.095, 19.157], [4.866, 7.835, 24.587], [4.544, 2.589, 22.771], [8.39, 7.852, 20.865], [8.814, 0.846, 16.9], [3.187, 2.64, 18.715], [3.267, 4.386, 20.825], [0.552, 6.069, 18.606], [6.014, 2.587, 24.165], [9.788, 9.586, 22.779], [2.166, 9.404, 16.951], [5.899, 1.887, 15.847], [7.187, 2.436, 20.383], [4.867, 0.839, 24.587], [7.26, 6.095, 22.587], [6.013, 9.586, 24.168], [8.818, 2.632, 19.085], [3.127, 7.767, 20.964], [9.587, 0.713, 19.017], [0.764, 6.087, 24.161], [1.879, 2.6, 20.402], [9.528, 7.898, 19.049], [0.634, 0.935, 20.392], [3.426, 7.837, 23.056], [6.008, 6.088, 24.168], [8.151, 4.357, 20.868], [0.762, 3.091, 18.771], [8.673, 7.839, 23.069], [7.357, 3.856, 17.114], [7.259, 9.588, 22.583], [7.077, 6.264, 20.419], [4.543, 6.089, 22.768], [10.121, 4.341, 24.589], [8.592, 6.045, 19.046], [2.062, 7.84, 24.534], [6.356, 7.225, 18.407], [9.789, 6.09, 22.775], [1.749, 6.18, 20.522], [6.906, 9.62, 20.513], [5.924, 0.87, 20.882], [3.429, 4.338, 23.053], [0.348, 9.602, 15.875], [4.247, 8.208, 17.076], [2.016, 2.59, 22.57], [0.344, 9.531, 18.696], [2.062, 4.334, 24.527], [4.427, 7.811, 19.307], [3.431, 0.837, 23.053], [8.677, 4.339, 23.068], [10.122, 0.838, 24.587], [9.792, 2.591, 22.775], [0.768, 9.585, 24.16], [0.606, 4.453, 20.836], [8.679, 0.838, 23.065], [2.062, 0.835, 24.524], [6.519, 1.69, 18.49], [1.672, 9.613, 20.434], [2.013, 6.094, 22.574], [10.12, 7.835, 24.592], [7.264, 2.593, 22.581], [0.561, 7.816, 20.555], [6.032, 8.023, 16.752], [5.856, 7.878, 20.857], [3.554, 0.784, 16.038], [9.08, 9.546, 16.032], [6.256, 7.021, 15.422], [7.621, 5.267, 13.823], [2.839, 9.218, 18.923], [8.59, 9.376, 14.444], [7.416, 2.297, 16.444], [6.966, 5.991, 12.876], [3.057, 10.255, 15.332], [9.014, 7.999, 17.005], [4.583, 4.429, 20.264], [3.901, 0.483, 17.338], [1.694, 6.6, 17.951], [1.618, 7.457, 16.947], [1.136, 1.047, 17.239], [5.305, 3.298, 20.189], [5.35, 9.649, 19.169], [6.88, 9.538, 16.48], [2.031, 2.589, 17.162], [3.213, 2.132, 15.788], [3.529, 6.602, 12.492], [8.333, 9.6, 19.028], [2.828, 6.372, 18.736]]}, "structure_after_r2SCAN": {"cell_angstrom": [10.5, 10.5, 30.0], "elements": "O O O O Si O O Si Si Si O O Si O O O O Si Si O O O O O Si Si O Si O O O O O Si Si Si O Si Si Si Si O O O O O O Si O O O O O O O O O O Si Si Si O O Si O O Si O O O Si O O O O O Hf O O Hf O O O O Hf O O O O O O O Hf O Hf O Hf O O Hf O O Hf Hf Hf Hf O Hf Hf O O Hf O O Hf O O O O O O Hf Hf O Hf O O O O O Hf Hf Hf O O Hf O Hf O O Hf O O O O Mo O B Mo O O O O Mo B O O B O B O O O O O Mo O O O O", "tags": "10110100000110001001000101100101011111111000110110010101111011101001000121111222212212211111221112221112111221121212212121112112121222221221122211111111111111111111111111", "positions_angstrom": [[2.01, 6.921, 10.577], [8.428, 9.501, 7.555], [1.304, 2.34, 9.688], [1.007, 6.093, 12.86], [6.46, 1.243, 6.078], [7.571, 7.174, 12.211], [7.334, 5.438, 5.795], [0.918, 10.482, 6.593], [5.293, 10.36, 8.323], [8.407, 6.592, 6.254], [3.147, 2.494, 6.161], [9.675, 4.183, 12.871], [6.785, 8.17, 11.197], [2.041, 4.934, 6.132], [6.105, 4.55, 8.045], [6.341, 0.931, 7.671], [5.15, 10.452, 9.899], [0.314, 2.493, 8.405], [7.405, 8.448, 8.25], [1.783, 9.683, 10.205], [0.814, 1.424, 7.315], [8.409, 8.034, 5.423], [5.873, 8.886, 7.862], [4.423, 5.175, 10.245], [0.693, 5.272, 6.999], [5.19, 10.449, 11.513], [8.102, 2.873, 14.533], [3.574, 0.929, 6.207], [9.287, 2.164, 8.798], [5.533, 2.914, 9.938], [3.861, 0.274, 7.682], [3.787, 9.887, 12.014], [2.281, 0.068, 5.694], [0.448, 9.357, 9.343], [2.049, 7.134, 12.188], [0.377, 4.827, 12.066], [5.787, 5.595, 12.464], [0.697, 6.538, 9.723], [9.075, 1.268, 10.133], [8.16, 3.91, 13.291], [2.211, 9.953, 11.741], [7.872, 6.982, 7.746], [10.147, 10.115, 5.644], [5.003, 0.852, 5.408], [6.391, 9.5, 12.018], [10.327, 7.893, 9.656], [0.218, 3.897, 7.664], [6.463, 2.33, 11.13], [1.718, 0.962, 12.055], [9.927, 5.966, 6.228], [1.153, 6.205, 8.227], [5.388, 7.496, 10.716], [7.592, 0.254, 5.418], [1.667, 8.664, 12.607], [3.555, 4.084, 8.172], [7.522, 1.269, 10.492], [5.467, 1.446, 12.055], [7.296, 3.384, 12.018], [1.001, 2.187, 11.29], [6.264, 4.364, 6.413], [4.718, 6.214, 11.433], [9.777, 10.355, 9.822], [10.457, 5.342, 10.556], [4.898, 4.13, 9.086], [9.895, 1.926, 11.378], [6.743, 2.852, 5.964], [3.355, 4.049, 6.546], [1.439, 3.598, 11.948], [0.94, 9.397, 7.796], [4.732, 4.597, 5.858], [8.635, 9.6, 5.946], [7.593, 8.517, 9.853], [4.175, 10.171, 22.189], [2.81, 1.451, 20.204], [0.835, 4.422, 15.741], [4.789, 6.18, 19.345], [9.401, 4.969, 18.732], [6.944, 1.425, 23.949], [1.646, 10.17, 21.983], [0.404, 3.172, 23.571], [6.944, 8.428, 23.96], [8.113, 1.389, 20.308], [6.943, 4.92, 23.955], [4.5, 4.926, 23.997], [4.321, 1.684, 18.624], [4.5, 8.42, 24.0], [4.179, 3.174, 22.184], [8.03, 8.401, 20.308], [8.54, 1.255, 16.471], [2.815, 3.159, 18.146], [2.94, 4.952, 20.23], [0.21, 6.689, 18.003], [5.649, 3.172, 23.578], [9.422, 10.171, 22.192], [2.027, 9.931, 16.259], [5.546, 2.416, 15.304], [6.852, 3.02, 19.824], [4.502, 1.424, 24.0], [6.895, 6.68, 22.0], [5.647, 10.171, 23.581], [8.482, 3.202, 18.505], [2.777, 8.361, 20.366], [9.199, 1.237, 18.477], [0.398, 6.672, 23.574], [1.518, 3.188, 19.788], [9.17, 8.465, 18.481], [0.306, 1.54, 19.79], [3.061, 8.422, 22.469], [5.643, 6.673, 23.581], [7.797, 4.931, 20.286], [0.446, 3.73, 18.144], [8.308, 8.424, 22.482], [6.977, 4.379, 16.523], [6.893, 10.173, 21.996], [6.728, 6.833, 19.836], [4.178, 6.674, 22.181], [9.756, 4.926, 24.002], [8.238, 6.611, 18.462], [1.697, 8.425, 23.947], [6.042, 7.841, 17.838], [9.424, 6.676, 22.188], [1.394, 6.767, 19.929], [6.513, 10.184, 19.95], [5.572, 1.468, 20.32], [3.064, 4.923, 22.466], [0.158, 10.148, 15.297], [3.957, 8.757, 16.445], [1.65, 3.174, 21.983], [-0.06, 10.105, 18.206], [1.697, 4.919, 23.94], [4.08, 8.375, 18.704], [3.066, 1.422, 22.466], [8.312, 4.924, 22.48], [9.757, 1.424, 24.0], [9.426, 3.176, 22.188], [0.402, 10.17, 23.573], [0.244, 5.044, 20.233], [8.314, 1.423, 22.478], [1.697, 1.42, 23.937], [6.234, 2.154, 17.939], [1.322, 10.188, 19.823], [1.648, 6.678, 21.987], [9.755, 8.42, 24.004], [6.899, 3.178, 21.994], [0.21, 8.381, 20.001], [5.761, 8.566, 16.136], [5.487, 8.428, 20.283], [3.348, 1.422, 15.474], [8.9, 10.119, 15.458], [6.044, 7.509, 14.858], [7.662, 5.371, 13.771], [2.462, 9.773, 18.29], [8.405, 10.003, 13.87], [6.999, 2.739, 16.087], [6.985, 6.103, 12.846], [2.893, 10.898, 14.715], [8.72, 8.586, 16.438], [4.234, 4.981, 19.635], [3.656, 1.045, 16.766], [1.367, 7.19, 17.341], [1.339, 8.015, 16.315], [0.862, 1.596, 16.635], [4.952, 3.838, 19.508], [4.938, 10.226, 18.65], [6.566, 10.073, 15.819], [1.649, 3.17, 16.53], [2.947, 2.756, 15.268], [3.56, 6.676, 12.475], [7.934, 10.129, 18.505], [2.489, 6.945, 18.149]]}, "run_times": ["melt and quench of 2 cells with the learned potential PET-MAD, 64 runs (170 atoms): 2,168 to 5,358 s each on 4 vCPUs (AMD EPYC, Intel Xeon).", "r²SCAN relaxation, 128 runs (170 atoms): 112 to 1,341 s each on 16 vCPUs (AMD EPYC, Intel Xeon).", "HSE06 single point, 4 runs (170 atoms): 652 to 922 s each on 16 vCPUs (AMD EPYC, Intel Xeon)."]}